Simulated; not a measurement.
{"conductor": "Os (hcp)", "boundary": "(30-32)[1-210] symmetric tilt boundary", "disorientation_deg": 40, "series": ["The resistance of grain boundaries in Os (hcp): symmetric tilt about [1-210]", "The resistance of grain boundaries in Os (hcp): twins by 180° about the boundary's normal", "The resistance of the (30-32)[1-210] symmetric tilt boundary in hcp conductors"], "method": "Landauer transmission at zero bias between two semi-infinite perfect crystals, from plane-wave PAW DFT in our DFT code, in r²SCAN, PBEsol, LAK (the meta-GGA of Lebeda, Aschebrock and Kümmel) and PBEsol+SOC (with spin–orbit coupling), all on one structure. The junction's potential comes from a slab of 144 atoms, with about 15 Å or more of each crystal, k-points that span 38 Å or more, a Gaussian smearing of 0.1 eV and no search for lower electronic states. Each crystal's potential comes from a bulk run of its own. The plane waves fade out smoothly around 540 eV in r²SCAN, 330 eV in PBEsol, 570 eV in LAK and 330 eV in PBEsol+SOC. The conductance per area, G, is averaged over the electrons' energies at 300 K, with the atoms at rest, and is summed over 320 inequivalent k-points in r²SCAN, which the program refined. With G₁ and G₂ the perfect crystals' ballistic conductances, the specific resistance is 1/G − (1/G₁ + 1/G₂)/2, a formula that takes the arriving electrons' directions to be randomised. 1 fΩ m² is 10⁻¹⁵ Ω m². In r²SCAN, PBEsol, LAK and PBEsol+SOC we left out the program's second self-consistent run, at 300 K and on refined k-points.", "structure_found_by": "The clean boundary is flat, ordered and at 0 K. 2,577 trials on interatomic potentials, ranked by the learned potential PET-MAD, proposed its forms. r²SCAN relaxed the best in a periodic bicrystal, whose boundaries are about 12 Å apart, and this is the lowest that ended soundly, or the simplest that ties with it. It was then set between two perfect crystals at r²SCAN's lattice, which were held at the offset of that bicrystal's grains, and r²SCAN relaxed the 24 Å between them again, in a slab with about 7 Å or more of each.", "tests": "On 15 ordered grain boundaries in 11 conductors, 25 Å of each crystal in the slab changed the resistance by at most 0.5%. Relaxing a region about 10 Å thicker around each of those boundaries changed its resistance by at most 2%. As a second code, SIESTA with TBtrans repeated 200 of our smaller ordered boundaries in PBEsol, on the same structures and by the same formula. Of those, 95 had a guest, and 183 were drawn at random. It gave no result on 2 more. Our DFT code's whole resistance differed from SIESTA's by a median 1.3%, and by at most 20%.", "lab_check": "This method missed its lab check. As a share of what measured polycrystals show for each boundary crossed, which is itself uncertain by up to twofold, the median resistance of clean coincidence boundaries was about 90% in Al, 20% in Cu and 20% in Ni. Against less certain measurements it was about 50% in Au and 80% in Mo. Aluminium's coherent twin resisted 9 times as much as in its one measurement, in each of two programs. Earlier studies by this method missed too, as real boundaries in bulk metals resisted more than the calculated ones.", "doubts": ["Some of these results are doubtful; see the notes after them."], "results": {"r²SCAN": {"specific_resistance_fOhm_m2": 1.01, "conductance_per_fOhm_m2": 0.5557, "perfect_crystal's_ballistic_conductance_per_fOhm_m2": 1.26, "percent_of_channels_reflected": 55.9, "program's_estimate_of_the_k_sum's_error_in_the_conductance_percent": 0.9}, "PBEsol": {"specific_resistance_fOhm_m2": 0.984, "conductance_per_fOhm_m2": 0.5642, "perfect_crystal's_ballistic_conductance_per_fOhm_m2": 1.27, "percent_of_channels_reflected": 55.5, "program's_estimate_of_the_k_sum's_error_in_the_conductance_percent": 0.8}, "LAK": {"specific_resistance_fOhm_m2": 1.09, "conductance_per_fOhm_m2": 0.5219, "perfect_crystal's_ballistic_conductance_per_fOhm_m2": 1.22, "percent_of_channels_reflected": 57.1, "program's_estimate_of_the_k_sum's_error_in_the_conductance_percent": 0.8}, "PBEsol+SOC": {"specific_resistance_fOhm_m2": 1.07, "conductance_per_fOhm_m2": 0.5284, "perfect_crystal's_ballistic_conductance_per_fOhm_m2": 1.21, "percent_of_channels_reflected": 56.4, "program's_estimate_of_the_k_sum's_error_in_the_conductance_percent": 0.9}}, "range_across_methods_as_percent_of_their_mean": 10.5, "resistivity_that_one_such_boundary_across_a_line_every_10_nm_would_add_uOhm_cm": {"r²SCAN": 10.1, "PBEsol": 9.84, "LAK": 10.9, "PBEsol+SOC": 10.7}, "copper_calculated_likewise": {"boundary": "Σ5 (210)[001] symmetric tilt boundary", "specific_resistance_fOhm_m2": {"r²SCAN": 0.142, "PBEsol": 0.14, "LAK": 0.146}, "this_boundary's_over_that": {"r²SCAN": 7.1, "PBEsol": 7.0, "LAK": 7.5}}, "the_boundary": {"about": "In r²SCAN, for the clean boundary in the periodic bicrystal. A bond joins atoms within 3.28 Å. An atom is disturbed if its neighbours lie, as a root mean square, over a tenth of the shortest bond from their places in either grain.", "lattice_constants_A": [2.738, 2.738, 4.318], "energy_J_m2": 2.095, "excess_volume_A3_per_A2": 0.22, "repeat's_area_A2": 37.8, "the_boundary's_plane_is": "no mirror or glide plane", "disturbed_atoms_per_nm2": 31.8, "net_bonds_missing_per_nm2": 5.3, "shortest_distances_A": {"bicrystal": {"Os–Os": 2.48}, "bulk": {"Os–Os": 2.68}}}, "its_electrons": {"method": "r²SCAN", "percent_reflected_at_0.15_eV_below_the_Fermi_level_at_it_and_0.15_eV_above": [55, 56, 56], "least_and_most_Bader_charge_e": {"between_the_crystals": {"Os": [-0.03, 0.04]}, "in_the_lower_crystal": {"Os": 0.0}}}, "structure": {"repeat_in_the_plane_A": [[2.738, 0.0, 0.0], [0.0, 13.7935, 0.0]], "lower_crystal": {"fills_the_heights_below_A": -0.239, "vectors_A": [[-2.738, 0.0, 0.0], [0.0, -13.7935, 0.0], [1.369, 4.8696, 0.7422]], "atoms_A": [["Os", 1.369, 2.294, 6.069], ["Os", 2.738, 4.593, 6.069]]}, "atoms_between_A": [["Os", 1.369, 4.722, 0.143], ["Os", 0.0, 7.017, 0.135], ["Os", 0.0, 9.574, 0.878], ["Os", 1.369, 11.876, 0.866], ["Os", 1.369, 0.657, 1.607], ["Os", 0.0, 2.962, 1.616], ["Os", 0.0, 5.535, 2.367], ["Os", 1.369, 7.826, 2.382], ["Os", 1.369, 10.385, 3.099], ["Os", 0.0, 12.687, 3.086], ["Os", 0.0, 1.479, 3.826], ["Os", 1.369, 3.787, 3.844], ["Os", 1.369, 6.349, 4.628], ["Os", 0.0, 8.627, 4.616], ["Os", 0.0, 11.175, 5.308], ["Os", 1.369, 13.509, 5.271], ["Os", 1.369, 2.307, 6.047], ["Os", 0.0, 4.587, 6.091], ["Os", 1.369, 9.443, 6.878], ["Os", 0.0, 7.153, 6.885], ["Os", 1.369, 12.023, 7.478], ["Os", 0.0, 0.548, 7.489], ["Os", 0.0, 3.094, 8.295], ["Os", 1.369, 5.398, 8.346], ["Os", 0.0, 10.297, 9.08], ["Os", 1.369, 8.016, 9.215], ["Os", 0.0, 12.813, 9.556], ["Os", 1.369, 1.302, 9.704], ["Os", 0.0, 5.966, 10.563], ["Os", 1.369, 3.773, 10.637], ["Os", 0.0, 9.118, 11.396], ["Os", 1.369, 11.44, 11.412], ["Os", 0.0, 0.187, 11.733], ["Os", 1.369, 7.189, 12.374], ["Os", 0.0, 4.329, 12.85], ["Os", 1.369, 2.041, 12.93], ["Os", 0.0, 10.813, 13.664], ["Os", 1.369, 13.059, 13.744], ["Os", 0.0, 8.243, 14.468], ["Os", 1.369, 5.946, 14.561], ["Os", 0.0, 1.125, 15.149], ["Os", 1.369, 3.41, 15.171], ["Os", 0.0, 12.32, 15.949], ["Os", 1.369, 10.02, 15.913], ["Os", 1.369, 7.473, 16.684], ["Os", 0.0, 5.161, 16.7], ["Os", 1.369, 0.283, 17.406], ["Os", 0.0, 2.588, 17.4], ["Os", 1.369, 11.498, 18.157], ["Os", 0.0, 9.212, 18.172], ["Os", 0.0, 6.636, 18.927], ["Os", 1.369, 4.322, 18.916], ["Os", 1.369, 1.759, 19.637], ["Os", 0.0, 13.26, 19.64], ["Os", 0.0, 10.692, 20.395], ["Os", 1.369, 8.391, 20.392], ["Os", 1.369, 5.817, 21.133], ["Os", 0.0, 3.516, 21.135], ["Os", 0.0, 0.945, 21.87], ["Os", 1.369, 12.441, 21.876], ["Os", 1.369, 9.87, 22.616], ["Os", 0.0, 7.571, 22.619], ["Os", 0.0, 5.0, 23.365], ["Os", 1.369, 2.699, 23.354]], "upper_crystal": {"fills_the_heights_above_A": 23.732, "vectors_A": [[2.738, 0.0, 0.0], [0.0, 13.7935, 0.0], [-1.369, -4.8696, 0.7422]], "atoms_A": [["Os", 1.369, 11.499, 18.165], ["Os", 0.0, 9.2, 18.165]]}}, "notes_on_the_results": {"doubts": ["In the transmission's longer slab r²SCAN leaves a force of 0.15 eV/Å on a relaxed atom."]}, "run_times": ["r²SCAN relaxation between two leads, in our DFT code (100 atoms): 583 s on 32 vCPUs (AMD EPYC 9755).", "r²SCAN transmission in our DFT code (144 atoms): 107 s on one H100.", "PBEsol transmission in our DFT code (144 atoms): 107 s on one H100.", "LAK transmission in our DFT code (144 atoms): 168 s on one H100.", "PBEsol+SOC transmission in our DFT code (144 atoms): 427 s on one H100."]}